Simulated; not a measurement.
{"formula": "YMg4Co", "space_group": "Pmma", "property": "electric field gradients and quadrupole couplings", "method": {"name": "r²SCAN", "program": "dft", "known_error": "In our tests on 74 crystals, none a known magnet or with a U, 83 quadrupole couplings lay typically 10% from the measured ones, but small ones can be far off, and in four salts with nearly degenerate d orbitals Fe's Mössbauer splittings were mostly 1.6 to 3 times too large."}, "notes": ["The gradients are for atoms at rest. Vzz is the tensor's principal value of largest size. A coupling is the size of eQVzz/h, for the isotope's tabulated quadrupole moment Q (Stone, IAEA, INDC(NDS)-0833, 2021). A site's number counts its element's sites in the structure's order.", "The gradients are those of the magnetic state, whose order, uneven filling of the orbitals or slight distortion can give a site a gradient or an asymmetry that the structure's symmetry forbids. Where it makes a site's atoms differ, the largest is given. An NQR line leaves out the hyperfine field of that order, which would split it.", "The remaining notes are on the crystal's structure and ground state.", "r²SCAN puts the magnetic metals Cr, Fe and Co too low in energy beside many of their compounds, so one that has been made can seem unstable, most of all where that element is among its competing phases.", "r²SCAN can give a metal moments that are too large, or that the real one lacks, and can choose the wrong order."], "caution": "Some of these results are doubtful; see the notes after them.", "structure": {"cell": {"a": 8.693, "b": 4.063, "c": 7.363}, "sites": [["Y", "2e", 0.25, 0, 0.4101], ["Mg", "2a", 0, 0, 0], ["Mg", "2f", 0.25, 0.5, 0.0458], ["Mg", "4j", 0.0624, 0.5, 0.6947], ["Co", "2e", 0.25, 0, 0.7874]], "relaxed_in": "r²SCAN", "starting_structure": "a guess, made by putting other elements into a known structure and scaling its cell"}, "values": {"sites": {"Y": {"Vzz_1e21_V_per_m2": 4.93, "asymmetry": 0.17}, "Mg1": {"Vzz_1e21_V_per_m2": -2.24, "asymmetry": 0.33, "isotope": "25Mg", "quadrupole_coupling_size_MHz": 10.8, "highest_NQR_line_MHz": 3.17}, "Mg2": {"Vzz_1e21_V_per_m2": 1.03, "asymmetry": 0.13, "isotope": "25Mg", "quadrupole_coupling_size_MHz": 4.98, "highest_NQR_line_MHz": 1.49}, "Mg3": {"Vzz_1e21_V_per_m2": 1.05, "asymmetry": 0.29, "isotope": "25Mg", "quadrupole_coupling_size_MHz": 5.07, "highest_NQR_line_MHz": 1.5}, "Co": {"Vzz_1e21_V_per_m2": 6.42, "asymmetry": 0.68, "Vzz_axis": "along b", "isotope": "59Co", "quadrupole_coupling_size_MHz": 65.2, "highest_NQR_line_MHz": 13.3}}}, "ground_state": {"method": "r²SCAN", "program": "dft", "energy_above_hull_meV_per_atom": 89, "magnetic_order": "ferromagnetic"}, "notes_on_the_results": {"notes": ["By Löwdin's projections, Co's d orbitals hold 8.10 electrons, and dxy + dx²−y² − (dxz + dyz)/2 − dz² is +0.23, with z along the axis of Vzz. These counts move charge from anions to cations, so they compare only between sites with like neighbours, and to about 0.03 electron. A positive imbalance makes Vzz more positive, but uneven p orbitals, which aren't counted, often outweigh it.", "At Y, Mg1, Mg2 and Mg3, a coarser mesh of k-points may change the gradient by up to a quarter, or by 0.04 × 10²¹ V/m² where it is small."]}, "run_times": {"this_property": ["r²SCAN single point with electric field gradients, 2 runs (12 atoms, spin-polarised): 33 s (360 k-points) and 67 s (728 k-points) on 16 vCPUs (AMD EPYC).", "r²SCAN single point (12 atoms, 360 k-points, spin-polarised): 40 s on 16 vCPUs (AMD EPYC).", "Together these used 37 vCPU-minutes."]}}